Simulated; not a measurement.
{"formula": "Sn7GeO16", "space_group": "Immm", "property": "infrared spectrum", "method": {"name": "r²SCAN, from the harmonic vibrations at Γ and the Born charges", "program": "dft", "known_error": "In our tests of r²SCAN on 200 measured infrared and Raman lines of 41 crystals, half of the frequencies were within 1.6% and nine in ten within 7%, soft ones worst, but no intensity was compared with a measurement."}, "notes": ["By symmetry, the optical modes are 11Ag + 5B1g + 9B2g + 8B3g, seen in Raman spectra alone; 12B1u + 11B2u + 10B3u, seen in infrared spectra alone; and 3Au, seen in neither.", "The lines are at their harmonic, transverse frequencies. Stability away from Γ wasn't calculated. Intensities are areas, averaged over directions and for a mole of the formula as it's written. A relative one has the largest as 100, and is null where symmetry forbids the line. Brackets give the direction of the field that is absorbed. Only the main shares of the kinetic energy are given. A line with no motion named may still stretch bonds.", "The values leave out spin–orbit coupling.", "The remaining notes are on the crystal's structure and ground state.", "The gap of an oxide of Zn, Cd, In or tetravalent Sn in r²SCAN is often half the real one."], "structure": {"cell": {"a": 6.671, "b": 6.682, "c": 12.634}, "sites": [["Sn", "2a", 0, 0, 0], ["Sn", "4i", 0, 0, 0.2544], ["Sn", "4j", 0.5, 0, 0.1233], ["Sn", "4j", 0.5, 0, 0.3765], ["Ge", "2c", 0.5, 0.5, 0], ["O", "4e", 0.3035, 0, 0], ["O", "4f", 0.2051, 0.5, 0], ["O", "8l", 0, 0.1872, 0.3849], ["O", "8l", 0, 0.1944, 0.1268], ["O", "8m", 0.3064, 0, 0.2491]], "relaxed_in": "r²SCAN", "starting_structure": "an ordered model of a disordered alloy, made by putting other elements into a structure from the Materials Project or the Crystallography Open Database and relaxing it with the learned potential PET-OMat"}, "values": {"infrared_active_lines": 33, "strongest_line_cm-1": 455, "its_intensity_km_per_mol": 5988, "total_intensity_km_per_mol": 18362, "highest_polar_longitudinal_frequency_cm-1": 764, "lines": [{"frequency_cm-1": 98, "symmetry": "B3g", "relative_intensity": null, "raman_active": true, "kinetic_energy": "Sn 94%"}, {"frequency_cm-1": 100, "symmetry": "B2g", "relative_intensity": null, "raman_active": true, "kinetic_energy": "Sn 93%"}, {"frequency_cm-1": 107, "symmetry": "B2u (∥ b)", "relative_intensity": 0, "raman_active": false, "kinetic_energy": "Sn 85%"}, {"frequency_cm-1": 113, "symmetry": "B3u (∥ a)", "relative_intensity": 0, "raman_active": false, "kinetic_energy": "Sn 83%"}, {"frequency_cm-1": 121, "symmetry": "B1g", "relative_intensity": null, "raman_active": true, "kinetic_energy": "O 100%"}, {"frequency_cm-1": 134, "symmetry": "B2g", "relative_intensity": null, "raman_active": true, "kinetic_energy": "Sn 94%"}, {"frequency_cm-1": 151, "symmetry": "B2u (∥ b)", "relative_intensity": 0, "raman_active": false, "kinetic_energy": "Sn 69%, Ge 26%"}, {"frequency_cm-1": 155, "symmetry": "B1u (∥ c)", "relative_intensity": 0, "raman_active": false, "kinetic_energy": "Sn 87%"}, {"frequency_cm-1": 179, "symmetry": "B3g", "relative_intensity": null, "raman_active": true, "kinetic_energy": "Sn 92%"}, {"frequency_cm-1": 191, "symmetry": "B3g", "relative_intensity": null, "raman_active": true, "kinetic_energy": "Sn 53%, O 47%"}, {"frequency_cm-1": 192, "symmetry": "B3u (∥ a)", "relative_intensity": 1, "raman_active": false, "kinetic_energy": "Ge 54%, Sn 34%"}, {"frequency_cm-1": 206, "symmetry": "B2g", "relative_intensity": null, "raman_active": true, "kinetic_energy": "Sn 51%, O 49%"}, {"frequency_cm-1": 209, "symmetry": "B3u (∥ a)", "relative_intensity": 0, "raman_active": false, "kinetic_energy": "Sn 63%, O 35%"}, {"frequency_cm-1": 212, "symmetry": "B2u (∥ b)", "relative_intensity": 2, "raman_active": false, "kinetic_energy": "O 50%, Sn 41%"}, {"frequency_cm-1": 227, "symmetry": "Ag", "relative_intensity": null, "raman_active": true, "kinetic_energy": "Sn 92%"}, {"frequency_cm-1": 233, "symmetry": "B1u (∥ c)", "relative_intensity": 0, "raman_active": false, "kinetic_energy": "Sn 90%"}, {"frequency_cm-1": 233, "symmetry": "Au", "relative_intensity": null, "raman_active": false, "kinetic_energy": "O 100%"}, {"frequency_cm-1": 236, "symmetry": "Ag", "relative_intensity": null, "raman_active": true, "kinetic_energy": "Sn 91%"}, {"frequency_cm-1": 243, "symmetry": "B2u (∥ b)", "relative_intensity": 30, "raman_active": false, "kinetic_energy": "O 84%"}, {"frequency_cm-1": 250, "symmetry": "B1g", "relative_intensity": null, "raman_active": true, "kinetic_energy": "O 100%"}, {"frequency_cm-1": 251, "symmetry": "B3u (∥ a)", "relative_intensity": 27, "raman_active": false, "kinetic_energy": "O 70%, Sn 30%"}, {"frequency_cm-1": 251, "symmetry": "B1u (∥ c)", "relative_intensity": 0, "raman_active": false, "kinetic_energy": "Sn 67%, Ge 24%"}, {"frequency_cm-1": 259, "symmetry": "Au", "relative_intensity": null, "raman_active": false, "kinetic_energy": "O 100%"}, {"frequency_cm-1": 261, "symmetry": "B1g", "relative_intensity": null, "raman_active": true, "kinetic_energy": "O 100%"}, {"frequency_cm-1": 268, "symmetry": "B2u (∥ b)", "relative_intensity": 4, "raman_active": false, "kinetic_energy": "O 91%"}, {"frequency_cm-1": 283, "symmetry": "B3u (∥ a)", "relative_intensity": 17, "raman_active": false, "kinetic_energy": "Sn 55%, O 25%, Ge 20%"}, {"frequency_cm-1": 283, "symmetry": "B2g", "relative_intensity": null, "raman_active": true, "kinetic_energy": "O 97%"}, {"frequency_cm-1": 289, "symmetry": "B2u (∥ b)", "relative_intensity": 2, "raman_active": false, "kinetic_energy": "Sn 73%, Ge 19%"}, {"frequency_cm-1": 293, "symmetry": "B1g", "relative_intensity": null, "raman_active": true, "kinetic_energy": "O 100%"}, {"frequency_cm-1": 293, "symmetry": "Au", "relative_intensity": null, "raman_active": false, "kinetic_energy": "O 100%"}, {"frequency_cm-1": 303, "symmetry": "B3g", "relative_intensity": null, "raman_active": true, "kinetic_energy": "Sn 52%, O 48%"}, {"frequency_cm-1": 307, "symmetry": "Ag", "relative_intensity": null, "raman_active": true, "kinetic_energy": "Sn 96%"}, {"frequency_cm-1": 321, "symmetry": "B3u (∥ a)", "relative_intensity": 0, "raman_active": false, "kinetic_energy": "O 49%, Sn 45%"}, {"frequency_cm-1": 322, "symmetry": "B1u (∥ c)", "relative_intensity": 0, "raman_active": false, "kinetic_energy": "Ge 52%, Sn 43%"}, {"frequency_cm-1": 322, "symmetry": "B2g", "relative_intensity": null, "raman_active": true, "kinetic_energy": "O 52%, Sn 48%"}, {"frequency_cm-1": 326, "symmetry": "B2u (∥ b)", "relative_intensity": 1, "raman_active": false, "kinetic_energy": "O 51%, Sn 32%, Ge 17%"}, {"frequency_cm-1": 386, "symmetry": "B1g", "relative_intensity": null, "raman_active": true, "kinetic_energy": "O 100%"}, {"frequency_cm-1": 447, "symmetry": "B3g", "relative_intensity": null, "raman_active": true, "kinetic_energy": "O 100%"}, {"frequency_cm-1": 455, "symmetry": "B1u (∥ c)", "relative_intensity": 100, "raman_active": false, "kinetic_energy": "O 78%, Sn 16%", "motion": "stretches Sn–O"}, {"frequency_cm-1": 483, "symmetry": "B2g", "relative_intensity": null, "raman_active": true, "kinetic_energy": "O 100%", "motion": "stretches Sn–O"}, {"frequency_cm-1": 506, "symmetry": "Ag", "relative_intensity": null, "raman_active": true, "kinetic_energy": "O 94%", "motion": "stretches Sn–O"}, {"frequency_cm-1": 512, "symmetry": "B1u (∥ c)", "relative_intensity": 4, "raman_active": false, "kinetic_energy": "O 91%", "motion": "stretches Sn–O"}, {"frequency_cm-1": 515, "symmetry": "B2u (∥ b)", "relative_intensity": 8, "raman_active": false, "kinetic_energy": "O 96%", "motion": "stretches Ge–O and Sn–O"}, {"frequency_cm-1": 519, "symmetry": "B3g", "relative_intensity": null, "raman_active": true, "kinetic_energy": "O 99%", "motion": "stretches Sn–O"}, {"frequency_cm-1": 526, "symmetry": "B3u (∥ a)", "relative_intensity": 4, "raman_active": false, "kinetic_energy": "O 93%", "motion": "stretches Sn–O"}, {"frequency_cm-1": 540, "symmetry": "B1u (∥ c)", "relative_intensity": 2, "raman_active": false, "kinetic_energy": "O 93%", "motion": "stretches Sn–O"}, {"frequency_cm-1": 542, "symmetry": "B3g", "relative_intensity": null, "raman_active": true, "kinetic_energy": "O 96%", "motion": "stretches Sn–O"}, {"frequency_cm-1": 543, "symmetry": "B2u (∥ b)", "relative_intensity": 0, "raman_active": false, "kinetic_energy": "O 97%", "motion": "stretches Sn–O"}, {"frequency_cm-1": 544, "symmetry": "Ag", "relative_intensity": null, "raman_active": true, "kinetic_energy": "O 93%", "motion": "stretches Sn–O"}, {"frequency_cm-1": 548, "symmetry": "B3u (∥ a)", "relative_intensity": 0, "raman_active": false, "kinetic_energy": "O 99%", "motion": "stretches Sn–O"}, {"frequency_cm-1": 551, "symmetry": "B2g", "relative_intensity": null, "raman_active": true, "kinetic_energy": "O 98%", "motion": "stretches Sn–O"}, {"frequency_cm-1": 571, "symmetry": "B1u (∥ c)", "relative_intensity": 2, "raman_active": false, "kinetic_energy": "O 92%", "motion": "stretches Sn–O"}, {"frequency_cm-1": 577, "symmetry": "B2g", "relative_intensity": null, "raman_active": true, "kinetic_energy": "O 96%", "motion": "stretches Sn–O"}, {"frequency_cm-1": 584, "symmetry": "B2u (∥ b)", "relative_intensity": 11, "raman_active": false, "kinetic_energy": "O 95%", "motion": "stretches Sn–O"}, {"frequency_cm-1": 595, "symmetry": "Ag", "relative_intensity": null, "raman_active": true, "kinetic_energy": "O 98%", "motion": "stretches Sn–O"}, {"frequency_cm-1": 598, "symmetry": "B3g", "relative_intensity": null, "raman_active": true, "kinetic_energy": "O 95%", "motion": "stretches Sn–O"}, {"frequency_cm-1": 603, "symmetry": "B3u (∥ a)", "relative_intensity": 25, "raman_active": false, "kinetic_energy": "O 94%", "motion": "stretches Sn–O"}, {"frequency_cm-1": 605, "symmetry": "B2g", "relative_intensity": null, "raman_active": true, "kinetic_energy": "O 95%", "motion": "stretches Sn–O"}, {"frequency_cm-1": 609, "symmetry": "B2u (∥ b)", "relative_intensity": 38, "raman_active": false, "kinetic_energy": "O 93%", "motion": "stretches Sn–O"}, {"frequency_cm-1": 625, "symmetry": "B1u (∥ c)", "relative_intensity": 0, "raman_active": false, "kinetic_energy": "O 97%", "motion": "stretches Sn–O"}, {"frequency_cm-1": 631, "symmetry": "Ag", "relative_intensity": null, "raman_active": true, "kinetic_energy": "O 98%", "motion": "stretches Sn–O"}, {"frequency_cm-1": 648, "symmetry": "B3u (∥ a)", "relative_intensity": 26, "raman_active": false, "kinetic_energy": "O 93%", "motion": "stretches Sn–O"}, {"frequency_cm-1": 692, "symmetry": "Ag", "relative_intensity": null, "raman_active": true, "kinetic_energy": "O 98%", "motion": "stretches Sn–O"}, {"frequency_cm-1": 709, "symmetry": "B1u (∥ c)", "relative_intensity": 0, "raman_active": false, "kinetic_energy": "O 99%", "motion": "stretches Sn–O"}, {"frequency_cm-1": 742, "symmetry": "Ag", "relative_intensity": null, "raman_active": true, "kinetic_energy": "O 99%", "motion": "stretches Sn–O"}, {"frequency_cm-1": 743, "symmetry": "B1u (∥ c)", "relative_intensity": 0, "raman_active": false, "kinetic_energy": "O 99%", "motion": "stretches Sn–O"}, {"frequency_cm-1": 751, "symmetry": "Ag", "relative_intensity": null, "raman_active": true, "kinetic_energy": "O 99%", "motion": "stretches Sn–O"}, {"frequency_cm-1": 755, "symmetry": "B1u (∥ c)", "relative_intensity": 0, "raman_active": false, "kinetic_energy": "O 99%", "motion": "stretches Sn–O"}, {"frequency_cm-1": 785, "symmetry": "Ag", "relative_intensity": null, "raman_active": true, "kinetic_energy": "O 100%", "motion": "stretches Sn–O"}]}, "ground_state": {"method": "r²SCAN", "program": "dft", "energy_above_hull_meV_per_atom": 20, "magnetic_order": "none"}, "notes_on_the_results": {"notes": ["The Born charges, as means over directions and each element's atoms, are 4.26 for Sn, 4.37 for Ge and −2.14 for O."]}, "run_times": {"this_property": ["r²SCAN DFPT Γ-point phonons, permittivity and Born charges with their ground state (24 atoms, 72 k-points, further k-points of its own for the field's response): 2.2 min on 16 vCPUs (AMD EPYC)."]}}